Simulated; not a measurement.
{"formula": "Li2MoO3(TeO3)", "space_group": "P2_1/c", "property": "refractive index and optical absorption", "method": {"name": "r²SCAN by independent particles, moved to HSE06's gap, without excitons, local fields, phonons or spin–orbit coupling", "program": "dft", "known_error": "In our tests on 54 crystals with direct gaps over 1.2 eV, it missed the refractive index measured below the gap by 3% on average, while Abbe numbers were about a quarter too high, and absorption near the edge was often only half the measured."}, "notes": ["If p, d or f levels of Te form a band edge, spin–orbit coupling mixes them, which can brighten a weak or forbidden transition, though not one that parity forbids.", "The onsets share the error of HSE06's gap. In our tests on 35 oxides of early transition metals to which it gave over 4 eV, HSE06's gap was always wider than the measured one, mostly an edge of absorption, by 1.0 eV on average.", "The remaining notes are on the crystal's structure and ground state.", "In a wide-gap oxide of Ti, V, Nb, Ta, Mo or W, the gap in r²SCAN is typically 0 to 15% below the measured edge of absorption, by our tests."], "structure": {"cell": {"a": 5.378, "b": 13.071, "c": 8.437, "beta": 124.49}, "sites": [["Li", "4e", 0.0335, 0.0685, 0.2348], ["Li", "4e", 0.2606, 0.1458, 0.0169], ["Mo", "4e", 0.4736, 0.0892, 0.7545], ["Te", "4e", 0.1845, 0.7081, 0.9351], ["O", "4e", 0.1661, 0.055, 0.7675], ["O", "4e", 0.1943, 0.691, 0.71], ["O", "4e", 0.2179, 0.2495, 0.6908], ["O", "4e", 0.3025, 0.0209, 0.1627], ["O", "4e", 0.3107, 0.091, 0.5078], ["O", "4e", 0.3329, 0.6553, 0.4652]], "relaxed_in": "r²SCAN", "starting_structure": "a measured one from the Crystallography Open Database"}, "values": {"refractive_index_at_long_wavelengths": 2.08, "electronic_permittivity": 4.33, "refractive_index_at_589_nm": 2.15, "refractive_index_at_589_nm_by_polarisation": {"along b": 2.04, "at 52° from c": 2.14, "at 17° from a": 2.25}, "birefringence_at_long_wavelengths": 0.187, "birefringence_at_589_nm": 0.216, "abbe_number": 23, "onset_of_direct_absorption_at_1_per_μm_eV": 4.41, "onset_above_band_gap_eV": 0.15, "onset_of_direct_absorption_at_10_per_μm_eV": 4.6, "direct_absorption_at_589_nm_per_μm": 0, "efficiency_of_an_ideal_solar_cell_0.5_μm_thick_by_direct_absorption_percent": 0.0}, "ground_state": {"method": "r²SCAN", "program": "dft", "energy_above_hull_meV_per_atom": 10, "magnetic_order": "none"}, "notes_on_the_results": {"notes": ["Every transition is moved up by 0.89 eV, which makes the least direct gap 4.35 eV, as in HSE06. The band gap in HSE06 is 4.26 eV, and without phonons nothing is absorbed between the two.", "The transition across r²SCAN's least direct gap, at Γ, is forbidden or nearly so: its Kane energy 2|p|²/m is under 0.01 eV. The first transition at that point whose mean Kane energy is 1 eV or more lies 0.77 eV higher.", "The polarisations' onsets lie close together: their spread, from where one reaches 1 per μm to where all do, is 0.02 eV.", "Up to 11 eV, the mean ε₂, smoothed by 0.1 eV, has peaks of 5.4 at 5.6 eV and 5.0 at 8.1 eV."]}, "run_times": {"this_property": ["HSE06 single point with band energies (40 atoms, 12 k-points, bands at 7 k-points): 39 s on 16 vCPUs (AMD EPYC).", "r²SCAN single point with independent-particle optics, 2 runs (40 atoms, 40 k-points): 27 s (1 k-point for the optics, 80 empty bands) and 9.3 min (130 empty bands, k·p interpolation between the k-points) on 16 vCPUs (Intel Xeon).", "Together these used 2.8 vCPU-hours."]}}